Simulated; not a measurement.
{"formula": "MgPt5Ge", "space_group": "P4/mmm", "property": "orbital make-up of the electronic states", "method": {"name": "r²SCAN, with Löwdin's projections of the states", "program": "our DFT code", "known_error": "In our tests on 61 crystals, our DFT code and VASP agreed within 0.05 eV on a centre and 1 point on a share nine times in ten, but another choice of orbitals often changes a share by 10 to 60% of itself, and typically moves a centre by 0.1 eV, or by 0.3 for an early metal's d and 0.7 for a metal's p."}, "notes": ["Our DFT code projects the states on free atoms' orbitals, made orthogonal by Löwdin's method, and our own script averages over energy, so counts and shares are approximate.", "A shell's centre is the mean energy of the middle 80% of its filled states, over all its element's atoms, and its marks are the means around their 10% and 90% points. Its count includes its share of the bonds, so a formally empty shell has one too.", "Energies are from the Fermi level, and states are counted down to −12 eV, or −17 for Ge 4s and Ge 4p. A shell may have gaps between its marks, so its centre is a mean and needn't be a level. Weight in a distant band can pull a mark far out, and the centre too.", "Densities of states are of both spins, and are converged to about 5%, except beside narrow peaks and in dips. Those at the Fermi level are averaged over about 0.1 eV, so beside a steep edge they take in its tail.", "The rest of the states lies in shells that aren't named, such as most elements' outer s, or in no orbital, as between the atoms. Most metals' empty p shells aren't projected on, so their neighbours' counts and shares take in part of that weight.", "These states are calculated without spin–orbit coupling, which would split Pt 5d."], "values": {"filled_shells": {"Pt 5d": {"electrons_per_atom": 9.1, "centre_eV": -3.06, "lower_mark_eV": -5.4, "upper_mark_eV": -0.9}, "Ge 4s": {"electrons_per_atom": 1.4, "centre_eV": -9.66, "lower_mark_eV": -11.2, "upper_mark_eV": -2.8}, "Ge 4p": {"electrons_per_atom": 2.9, "centre_eV": -4.49, "lower_mark_eV": -7.0, "upper_mark_eV": -0.7}}, "states_at_the_fermi_level_per_eV_per_atom": 0.6, "mean_states_per_eV_per_atom_in_ranges_from_the_fermi_level": {"−1.5 to 0 eV": 1.02, "−0.3 to 0 eV": 0.79, "0 to 0.3 eV": 0.46, "0 to 1.5 eV": 0.23}, "shares_at_the_fermi_level_percent": {"Pt 5d": 75, "Ge 4p": 7, "Ge 4s": 1, "the rest": 16}, "states_at_the_fermi_level_per_eV_per_atom_of_its_element": {"Pt 5d": 0.63, "Ge 4s": 0.052, "Ge 4p": 0.3}}, "structure": {"cell": {"a": 3.93, "c": 7.179}, "sites": [["Mg", "1a", 0, 0, 0], ["Pt", "1c", 0.5, 0.5, 0], ["Pt", "4i", 0, 0.5, 0.2798], ["Ge", "1d", 0.5, 0.5, 0.5]], "relaxed_in": "r²SCAN", "starting_structure": "a calculated one from the Alexandria database"}, "ground_state": {"method": "r²SCAN", "program": "our DFT code", "energy_above_hull_meV_per_atom": 0, "magnetic_order": "none"}, "notes_on_the_results": {"notes": ["Within 1.5 eV of the Fermi level the density of states, per eV and atom and averaged over about 0.1 eV, is highest (1.70) at −1.45 eV. Within 1.5 eV of the Fermi level it is lowest (0.090) at +1.00 eV."]}, "run_times": {"this_property": ["Our DFT code, r²SCAN single point with density of states (7 atoms, 405 k-points, 2,601-point k-mesh for the density of states): 30 s on 4 vCPUs (AMD EPYC)."]}}